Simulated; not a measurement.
{"formula": "Y2MgCo2", "space_group": "Immm", "property": "altermagnetism and spin splitting", "method": {"name": "r²SCAN", "program": "dft", "known_error": "Its classing of a given order agreed with a second analysis for all 137 antiferromagnets in our tests, so it is as sure as the calculated order and structure."}, "notes": ["The remaining notes are on the crystal's structure and ground state.", "r²SCAN puts the magnetic metals Cr, Fe and Co too low in energy beside many of their compounds, so one that has been made can seem unstable, most of all where that element is among its competing phases.", "r²SCAN can give a metal moments that are too large, or that the real one lacks, and can choose the wrong order."], "caution": "The crystal's structure or ground state is in some doubt; see the notes after the results.", "structure": {"cell": {"a": 4.242, "b": 5.686, "c": 8.379}, "sites": [["Y", "4i", 0, 0, 0.2942], ["Mg", "2b", 0, 0.5, 0.5], ["Co", "4g", 0, 0.3048, 0]], "relaxed_in": "r²SCAN", "starting_structure": "a calculated one from the Open Quantum Materials Database"}, "values": {"is_altermagnet": false, "largest_spin_moment_within_a_sphere_μB": 1.29}, "ground_state": {"method": "r²SCAN", "program": "dft", "energy_above_hull_meV_per_atom": 66, "magnetic_order": "antiferromagnetic"}, "notes_on_the_results": {"notes": ["In the calculated order, spins are parallel out to 2.22 Å, and opposed in all of the Co–Co pairs at 3.47 Å and in all at 4.24 Å. The real crystal's pattern can be another.", "It isn't an altermagnet, since a translation takes one spin's atoms to the other's, which makes the two spins' bands the same at every k-point. None of the orders that were searched is one.", "The remaining notes are on the crystal's structure and ground state.", "Another structure of this formula, one built by analogy with a form of Y₂Co₂Cd, in space group Cmmm, lies 62 meV per atom below the crystal.", "In its magnetic order, a distortion strains the crystal by up to 0.8%, which is averaged out in the structure that is given."]}}